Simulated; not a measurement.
{"material": "amorphous SiO₂/largely crystalline HfO₂ with an oxide layer of 50% B and 50% Y", "family": "dipole layers between amorphous silica and largely crystalline hafnia", "design": {"dopant": "B", "codopant": "Y", "share": 50}, "added_cations_1e14_per_cm2": {"B": 3.63, "Y": 3.63}, "method": "Learned potentials made this structure. NEP89 quenched the two films, and PET-MAD relaxed them, and then, with every mass set to 25 u, melted the middle of the stack at 5000 K, held it at 3200 K for 4.5 ps, cooled it to 1400 K in 9 ps and then to 100 K, and relaxed it. r²SCAN at 500 eV (PAW, Γ point, dipole correction) then relaxed it for up to 12 steps, towards 0.12 eV/Å. Atoms tagged 0 stayed where the potentials put them, and those tagged 2 moved as one body. The undoped stacks' and crystalline oxides' values were calculated beforehand in the DFT code, with the same PAW files. A threshold shift is the vacuum step of a blank, which is the same stack with a layer of HfO₂, less this stack's.", "check_against_measurements": "This method missed its check: for six elements, differences between mean shifts were 0.32 V off, where 0.25 was allowed and predicting no change gives 0.44. That supports a large change's direction, and not its size. The other quantities are unchecked. No measured shift was compared for B. Measured with Y alone, in other stacks: −0.14 V for 0.1 nm of its oxide, and −0.22 V for 0.7 nm (Zheng et al., IEEE Transactions on Electron Devices, 2022).", "limits": "There is no silicon channel, gate metal or fixed charge, and the layer was put at the interface by hand. The potentials have no explicit long-range electrostatics. PET-MAD's energies favour large dipoles more than r²SCAN's do, so it probably exaggerates differences between layers. The slab's free faces can set its gap. The melt's height is fixed by an assumed volume for each oxide, which the added thickness mostly repeats.", "note": "This is one small glass. Its step scatters from glass to glass by 0.6 to 1.2 V, depending on the layer, so only the mean of many is a prediction. A state's shares are as the DFT code divides it among the atoms, and another division would give other shares.", "zero_of_the_shifts": "The blank only adds HfO₂ to HfO₂, which should shift nothing, yet its vacuum step lies 0.26 ± 0.05 V from that of the stack with no layer, for an unknown cause. So the zero of these shifts is unsure by about that much, and those from the blank were mostly more negative than the measured ones. This layer's mean shift is negative from the blank and positive from the stack with no layer, so the calculation doesn't show which way it moves a threshold.", "threshold_shift_of_all_cells_V": {"mean": -0.194, "standard_error": 0.08, "cells": 128, "mean_from_the_stack_with_no_layer": 0.071}, "r2SCAN": {"vacuum_step_hafnia_less_silica_eV": -1.234, "slab_gap_eV": 4.169, "highest_filled_state_shares": {"O": 0.93, "Si": 0.0, "Hf": 0.03, "Y": 0.0, "B": 0.03}, "lowest_empty_state_shares": {"O": 0.4, "Si": 0.0, "Hf": 0.6, "Y": 0.0, "B": 0.0}, "threshold_shift_V": -0.426, "largest_force_left_eV_per_angstrom": 1.856, "dopants": {"B": {"effective_coordination_number": 2.7, "oxygen_bond_angstrom": 1.355, "share_of_its_oxygens_on_Si": 0.18, "share_of_its_oxygens_on_Hf": 0.55}, "Y": {"effective_coordination_number": 5.02, "oxygen_bond_angstrom": 2.252, "share_of_its_oxygens_on_Si": 0.19, "share_of_its_oxygens_on_Hf": 0.67}}, "Si_O_Si_bridges": 45, "oxygens_on_one_Si": 6, "O_O_bonds": 0}, "structure_from_the_learned_potentials": {"cell_angstrom": [10.5, 10.5, 29.0], "elements": "O O O O O O Si O O O O Si O Si O O O O O O Si Si O O O Si O O Si Si O O Si O O O Si Si O O O Si O Si O Si O O O O O Si Si Si O O Si Si O Si O Si O Si O O O Si O O O Si O Hf Hf O O Hf O Hf Hf O O Hf O O Hf O O O O O Hf Hf Hf O O O O O O Hf O Hf O O O Hf O Hf O Hf Hf Hf O O Hf O O O O O O Hf O O O O O O O O Hf O O O Hf Hf O O Hf Hf O O O O Y O O O B O Y O B Y O B O Y B O O O", "tags": "01110010100100101010101110010100001011001011010001100111001001001101110112221122112222222111111122212222122211122111112121111222112112212122211111111111111111111111", "positions_angstrom": [[5.513, 0.102, 5.676], [9.664, 0.556, 9.966], [10.084, 6.486, 12.356], [6.154, 7.163, 10.573], [1.048, 9.253, 6.44], [4.401, 6.578, 8.565], [4.337, 3.82, 9.873], [0.268, 1.223, 5.635], [5.473, 1.059, 12.722], [9.171, 1.807, 7.621], [7.974, 6.078, 5.507], [5.291, 2.661, 12.472], [6.774, 4.021, 6.486], [9.333, 6.546, 8.249], [10.483, 0.432, 12.505], [2.059, 8.61, 8.754], [7.958, 0.642, 12.046], [5.366, 3.629, 8.567], [9.6, 6.567, 9.836], [2.837, 3.448, 9.127], [5.08, 7.698, 9.501], [8.251, 4.642, 6.286], [3.968, 4.968, 10.965], [7.548, 6.955, 12.72], [3.862, 3.095, 13.187], [6.03, 10.327, 8.69], [4.247, 4.987, 6.522], [6.255, 0.156, 10.232], [10.263, 1.562, 8.774], [2.375, 8.608, 10.318], [8.074, 7.434, 7.694], [4.642, 2.486, 6.268], [9.298, 1.867, 6.001], [9.106, 3.44, 5.564], [1.529, 9.027, 13.559], [2.879, 0.58, 6.175], [6.444, 0.104, 11.837], [9.027, 7.659, 12.762], [4.71, 0.629, 8.15], [7.489, 8.835, 5.58], [2.196, 1.07, 13.409], [4.408, 0.924, 6.56], [1.521, 7.404, 10.962], [1.482, 10.327, 12.622], [7.22, 0.104, 7.637], [2.274, 2.651, 12.97], [5.75, 8.758, 8.453], [9.016, 5.047, 7.675], [2.831, 7.26, 6.619], [1.908, 2.588, 11.404], [2.029, 9.963, 11.147], [1.318, 0.357, 6.556], [1.547, 7.996, 7.346], [1.549, 3.52, 10.127], [9.106, 7.967, 14.343], [1.052, 4.943, 10.718], [7.268, 7.373, 6.261], [4.265, 6.544, 6.943], [6.212, 9.126, 12.379], [5.257, 3.793, 6.954], [1.049, 0.831, 8.093], [6.116, 7.514, 12.17], [5.643, 7.14, 6.3], [7.098, 10.354, 6.025], [5.131, 2.755, 10.875], [3.964, 8.414, 10.447], [0.276, 7.023, 7.629], [9.32, 0.009, 11.462], [4.895, 6.962, 13.012], [0.226, 2.948, 9.413], [8.124, 0.929, 5.363], [0.296, 6.34, 10.915], [2.348, 1.924, 19.734], [0.554, 1.845, 23.206], [0.555, 7.1, 23.204], [5.807, 2.998, 23.628], [0.949, 7.553, 18.361], [5.871, 3.335, 18.268], [9.308, 8.25, 23.629], [9.305, 9.685, 22.1], [0.654, 1.002, 19.603], [9.413, 10.05, 19.949], [2.299, 8.248, 23.63], [7.554, 7.101, 23.209], [7.554, 0.596, 21.62], [4.054, 0.596, 21.618], [2.304, 4.434, 22.108], [5.805, 8.249, 23.637], [9.305, 5.807, 23.578], [9.083, 10.371, 15.971], [2.37, 9.828, 19.796], [4.411, 4.885, 17.7], [5.814, 8.731, 18.3], [2.342, 8.884, 17.961], [7.809, 1.03, 19.461], [9.27, 4.682, 20.056], [7.558, 3.322, 21.813], [4.054, 5.847, 21.622], [0.558, 5.839, 21.625], [5.97, 1.912, 19.799], [0.556, 3.313, 21.815], [4.054, 7.098, 23.209], [5.802, 0.558, 23.574], [2.303, 9.683, 22.099], [5.749, 4.615, 19.943], [0.554, 8.563, 21.806], [2.307, 5.806, 23.579], [5.806, 4.438, 22.103], [7.461, 4.785, 17.841], [4.084, 0.844, 19.511], [6.01, 7.123, 19.486], [5.804, 9.686, 22.105], [9.308, 4.436, 22.106], [7.632, 5.861, 19.527], [9.126, 7.096, 19.248], [3.382, 4.924, 15.5], [0.746, 0.721, 15.933], [5.535, 9.782, 19.981], [2.302, 2.995, 23.636], [0.687, 10.443, 17.797], [4.055, 3.321, 21.818], [1.634, 8.952, 15.902], [6.665, 5.306, 14.782], [4.154, 5.94, 19.439], [7.34, 7.744, 16.97], [9.303, 0.555, 23.573], [4.055, 8.569, 21.82], [0.554, 0.589, 21.621], [7.832, 3.267, 15.218], [9.55, 2.061, 19.112], [7.553, 5.848, 21.625], [10.478, 2.516, 16.067], [7.936, 6.659, 15.403], [9.305, 2.997, 23.633], [5.803, 5.807, 23.577], [1.532, 3.851, 13.716], [7.555, 1.852, 23.202], [0.388, 5.785, 19.341], [7.554, 8.57, 21.818], [2.303, 0.553, 23.571], [4.053, 1.848, 23.204], [8.907, 3.537, 16.933], [2.318, 5.216, 19.852], [6.6, 0.147, 15.53], [0.244, 4.647, 17.74], [5.191, 3.416, 16.091], [4.623, 1.238, 16.048], [4.254, 10.021, 17.654], [6.399, 3.496, 13.27], [2.533, 1.265, 15.965], [7.844, 0.042, 15.787], [9.198, 8.877, 11.667], [3.419, 5.523, 13.14], [3.831, 7.581, 18.3], [4.302, 4.438, 16.355], [9.343, 8.852, 18.059], [1.792, 6.88, 14.582], [1.656, 8.223, 14.71], [9.363, 5.406, 15.777], [1.084, 4.91, 15.641], [6.956, 3.991, 14.481], [4.325, 2.088, 17.97], [7.461, 2.204, 17.694], [7.437, 9.997, 18.232]]}, "structure_after_r2SCAN": {"cell_angstrom": [10.5, 10.5, 29.0], "elements": "O O O O O O Si O O O O Si O Si O O O O O O Si Si O O O Si O O Si Si O O Si O O O Si Si O O O Si O Si O Si O O O O O Si Si Si O O Si Si O Si O Si O Si O O O Si O O O Si O Hf Hf O O Hf O Hf Hf O O Hf O O Hf O O O O O Hf Hf Hf O O O O O O Hf O Hf O O O Hf O Hf O Hf Hf Hf O O Hf O O O O O O Hf O O O O O O O O Hf O O O Hf Hf O O Hf Hf O O O O Y O O O B O Y O B Y O B O Y B O O O", "tags": "01110010100100101010101110010100001011001011010001100111001001001101110112221122112222222111111122212222122211122111112121111222112112212122211111111111111111111111", "positions_angstrom": [[5.513, 0.102, 5.676], [9.631, 0.48, 9.874], [10.263, 6.495, 12.385], [6.189, 7.117, 10.471], [1.048, 9.253, 6.44], [4.401, 6.578, 8.565], [4.356, 3.776, 9.854], [0.268, 1.223, 5.635], [5.535, 1.001, 12.724], [9.171, 1.807, 7.621], [7.974, 6.078, 5.507], [5.458, 2.62, 12.428], [6.774, 4.021, 6.486], [9.333, 6.546, 8.249], [10.528, 0.611, 12.328], [2.059, 8.61, 8.754], [7.99, 0.621, 12.001], [5.366, 3.629, 8.567], [9.662, 6.564, 9.838], [2.837, 3.448, 9.127], [5.096, 7.69, 9.479], [8.251, 4.642, 6.286], [4.035, 4.96, 10.899], [7.731, 6.858, 12.344], [4.042, 3.051, 13.147], [6.03, 10.327, 8.69], [4.247, 4.987, 6.522], [6.253, 0.151, 10.227], [10.263, 1.562, 8.774], [2.418, 8.608, 10.301], [8.074, 7.434, 7.694], [4.642, 2.486, 6.268], [9.298, 1.867, 6.001], [9.106, 3.44, 5.564], [1.343, 9.135, 13.531], [2.879, 0.58, 6.175], [6.494, 0.046, 11.82], [9.11, 7.584, 12.775], [4.71, 0.629, 8.15], [7.489, 8.835, 5.58], [2.149, 1.125, 13.42], [4.408, 0.924, 6.56], [1.626, 7.369, 10.95], [1.454, 10.401, 12.527], [7.22, 0.104, 7.637], [2.452, 2.694, 12.91], [5.75, 8.758, 8.453], [9.016, 5.047, 7.675], [2.831, 7.26, 6.619], [2.039, 2.538, 11.367], [2.09, 9.973, 11.12], [1.318, 0.357, 6.556], [1.547, 7.996, 7.346], [1.571, 3.488, 10.134], [9.055, 7.762, 14.404], [1.104, 4.918, 10.706], [7.268, 7.373, 6.261], [4.265, 6.544, 6.943], [6.31, 9.062, 12.329], [5.257, 3.793, 6.954], [1.049, 0.831, 8.093], [6.274, 7.45, 12.066], [5.643, 7.14, 6.3], [7.098, 10.354, 6.025], [5.192, 2.722, 10.842], [4.002, 8.416, 10.443], [0.276, 7.023, 7.629], [9.347, 0.006, 11.406], [5.104, 6.905, 12.983], [0.22, 2.912, 9.481], [8.124, 0.929, 5.363], [0.372, 6.325, 10.909], [2.85, 2.09, 19.33], [1.105, 2.056, 22.84], [1.106, 7.311, 22.838], [6.358, 3.209, 23.262], [1.552, 7.637, 17.959], [6.391, 3.511, 17.943], [9.86, 8.46, 23.263], [9.857, 9.896, 21.734], [1.165, 1.184, 19.199], [9.955, 10.287, 19.588], [2.851, 8.458, 23.264], [8.105, 7.312, 22.843], [8.105, 0.807, 21.254], [4.605, 0.806, 21.252], [2.856, 4.645, 21.741], [6.356, 8.46, 23.271], [9.856, 6.018, 23.212], [9.734, 10.417, 15.582], [2.919, 10.001, 19.468], [4.959, 5.058, 17.359], [6.345, 8.834, 18.084], [2.927, 9.025, 17.644], [8.243, 1.132, 19.08], [9.742, 4.876, 19.684], [8.109, 3.533, 21.447], [4.606, 6.058, 21.256], [1.109, 6.049, 21.259], [6.479, 2.129, 19.5], [1.107, 3.524, 21.449], [4.605, 7.309, 22.843], [6.353, 0.769, 23.208], [2.855, 9.894, 21.733], [6.334, 4.815, 19.573], [1.106, 8.773, 21.44], [2.858, 6.016, 23.213], [6.357, 4.649, 21.737], [8.042, 4.947, 17.411], [4.606, 1.029, 19.156], [6.475, 7.324, 19.405], [6.355, 9.897, 21.739], [9.86, 4.647, 21.74], [8.176, 6.145, 19.113], [9.774, 7.319, 19.04], [3.852, 5.024, 15.22], [1.454, 0.8, 15.542], [6.19, 10.054, 19.654], [2.854, 3.206, 23.27], [1.266, 10.524, 17.465], [4.606, 3.532, 21.452], [2.354, 9.063, 15.613], [7.185, 5.219, 14.534], [4.711, 6.092, 19.121], [7.847, 7.592, 17.175], [9.855, 0.766, 23.207], [4.607, 8.78, 21.454], [1.105, 0.8, 21.255], [8.327, 3.148, 15.006], [10.026, 2.207, 18.493], [8.105, 6.059, 21.259], [11.115, 2.555, 15.828], [8.37, 6.307, 15.675], [9.856, 3.208, 23.266], [6.354, 6.018, 23.211], [1.773, 3.962, 13.574], [8.106, 2.063, 22.836], [0.948, 5.941, 19.056], [8.105, 8.78, 21.452], [2.854, 0.764, 23.205], [4.605, 2.059, 22.837], [9.524, 3.406, 16.773], [2.883, 5.354, 19.555], [7.248, 0.079, 15.118], [0.842, 4.661, 17.588], [5.697, 3.541, 15.779], [5.346, 1.322, 15.742], [4.839, 10.162, 17.381], [6.683, 3.328, 13.175], [3.235, 1.327, 15.753], [8.484, 0.048, 15.346], [9.371, 8.898, 11.768], [3.529, 5.598, 12.943], [4.42, 7.724, 17.982], [4.801, 4.552, 16.039], [9.919, 9.022, 17.76], [2.068, 6.969, 14.356], [1.971, 8.301, 14.509], [9.972, 5.204, 15.588], [1.608, 4.894, 15.555], [7.398, 3.856, 14.317], [4.873, 2.253, 17.641], [7.85, 2.259, 17.36], [7.988, 10.104, 17.85]]}, "run_times": ["melt and quench of 2 cells with the learned potential PET-MAD, 64 runs (164 atoms): 2,114 to 5,485 s each on 4 vCPUs (AMD EPYC, Intel Xeon).", "r²SCAN relaxation, 128 runs (164 atoms): 118 to 1,173 s each on 16 vCPUs (AMD EPYC, Intel Xeon).", "HSE06 single point, 4 runs (164 atoms): 602 to 1,145 s each on 16 vCPUs (Intel Xeon)."]}